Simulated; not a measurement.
{"formula": "TmBi2O4Cl", "space_group": "P4/mmm", "property": "Seebeck coefficient against doping and temperature", "of": {"carriers": "electrons"}, "method": {"name": "Boltzmann equation at a constant relaxation time, on HSE06's bands without spin–orbit coupling, as our own script fitted them to its levels and r²SCAN's", "program": "Our DFT code and BoltzTraP2 26.3.1", "known_error": "In our only tests with gaps over 1 eV in r²SCAN, on three oxides and TiCoSb, whose gaps reach 2.2 eV, it fell short of all 14 measured coefficients, typically by a third. Those tests were with spin–orbit coupling. Our checks add no k-points between the lines that a note describes, so a value can occasionally be off by several times what they show, above all where many bands cross near an edge, as in a supercell."}, "notes": ["Each mass is that of one parabolic band with as many electrons and the same conductivity or Seebeck coefficient.", "The values without an axis are for grains of all orientations side by side.", "While one sign of carrier conducts, the coefficient depends on how the relaxation time changes with energy, and not on its length. The second set of values has scattering in proportion to the density of states, which in doped crystals missed measurements by more, nearly always falling short, and sometimes had the wrong sign.", "The highest power factor is sought among the dopings of 10¹⁷ to 10²¹ per cm³ that give the coefficient the carriers' own sign, and leave the Fermi level within 0.5 eV of the gap.", "Doping only moves the Fermi level in the static crystal's bands, which is crude at 10²¹ per cm³. Phonon drag and polarons are left out, and whether the crystal can be so doped or so heated isn't calculated.", "The remaining notes are on the crystal's structure and ground state.", "Tm is calculated as trivalent, with its 4f electrons held in the core, so their moment and levels are left out. Its PAW file is pslibrary's, regenerated with an added f projector that was set by agreement with VASP.", "Tm's empty 4f level may really lie below the conduction band, and narrow the gap.", "The gap in r²SCAN is typically 20 to 30% too narrow, by our tests.", "With spin–orbit coupling a gap in r²SCAN is usually too narrow, so it needn't be nearer the real one than the gap without.", "The ground state's values with spin–orbit coupling are our DFT code's without it, plus the changes that VASP finds in r²SCAN, since our DFT code can't add it with our PAW files that hold 4f electrons in the core."], "caution": "Some of these results are doubtful; see the notes after them.", "structure": {"cell": {"a": 3.83, "c": 8.946}, "sites": [["Tm", "1a", 0, 0, 0], ["Bi", "2h", 0.5, 0.5, 0.2756], ["O", "4i", 0, 0.5, 0.1502], ["Cl", "1b", 0, 0, 0.5]], "relaxed_in": "r²SCAN", "starting_structure": "a measured one from the Crystallography Open Database"}, "values": {"net_doping_per_cm3": [1e+18, 1e+19, 1e+20, 1e+21], "seebeck_coefficient_microvolt_per_K": {"300 K": [-334, -152, -42, null], "600 K": [-424, -232, -81, null], "900 K": [-478, -283, -115, null]}, "seebeck_coefficient_with_scattering_by_density_of_states_microvolt_per_K": {"300 K": [-290, -115, -23, null], "600 K": [-376, -186, -47, null], "900 K": [-426, -233, -72, null]}, "seebeck_coefficient_by_axis_microvolt_per_K": {"a": {"300 K": [-335, -152, -42, null], "600 K": [-425, -233, -83, null], "900 K": [-480, -286, -118, null]}, "c": {"300 K": [-332, -150, -39, null], "600 K": [-420, -228, -74, null], "900 K": [-470, -275, -102, null]}}, "conductivity_over_relaxation_time_1e18_per_ohm_m_s": {"300 K": [0.099, 0.98, 9.0, null], "600 K": [0.096, 0.95, 8.8, null], "900 K": [0.093, 0.92, 8.6, null]}, "conductivity_over_relaxation_time_by_axis_1e18_per_ohm_m_s": {"a": {"300 K": [0.12, 1.1, 11, null], "600 K": [0.11, 1.1, 11, null], "900 K": [0.11, 1.1, 10, null]}, "c": {"300 K": [0.066, 0.64, 5.6, null], "600 K": [0.062, 0.61, 5.4, null], "900 K": [0.059, 0.58, 5.1, null]}}, "fermi_level_above_the_conduction_band_bottom_eV": {"300 K": [-0.03, 0.05, 0.25, null], "600 K": [-0.12, 0.01, 0.25, null], "900 K": [-0.24, -0.05, 0.23, null]}, "conductivity_mass_in_electron_masses": {"300 K": [0.28, 0.29, 0.31, null], "600 K": [0.29, 0.3, 0.32, null], "900 K": [0.3, 0.31, 0.33, null]}, "seebeck_mass_in_electron_masses": {"300 K": [0.29, 0.29, 0.3, null], "600 K": [0.29, 0.29, 0.3, null], "900 K": [0.3, 0.3, 0.31, null]}, "highest_power_factor_over_relaxation_time_1e10_W_per_m_K2_s": {"300 K": 2.3, "600 K": 6.4, "900 K": 12}, "doping_at_that_power_factor_per_cm3": {"300 K": 1e+19, "600 K": 4e+19, "900 K": 7e+19}, "seebeck_coefficient_at_that_power_factor_microvolt_per_K": {"300 K": -132, "600 K": -134, "900 K": -134}, "gap_of_these_bands_eV": 2.47}, "ground_state": {"method": "r²SCAN", "program": "our DFT code", "energy_above_hull_meV_per_atom": 0, "magnetic_order_without_4f_moments": "none"}, "notes_on_the_results": {"notes": ["The bands are r²SCAN's, corrected by a fit to HSE06's own levels at 60 k-points. Near the edges the fit misses a point that is left out of it by about 2 meV, on average.", "The bands have a gap of 2.47 eV, against a gap of 1.94 eV in r²SCAN. The 4f electrons of Tm are held in the core. That leaves out their moments, which would scatter the carriers, and their levels, which may lie in the gap and trap them.", "Within 0.3 eV of their bottom, the conduction bands have minima at Γ (one valley).", "These bands leave out spin–orbit coupling, which our DFT code can't give with the PAW files that we made to hold 4f in the core. It would change the coefficient wherever it splits or moves a band's edge. In VASP's r²SCAN, the bands have a gap of 1.76 eV with it, and a gap of 1.92 eV without.", "The sums count the calculated bands' states within 1.2 eV of the band edges, with BoltzTraP2's limit on the Fermi function's argument (fd._FD_XMAX) set to 60. For the second set, our script finds the mean squared velocity at each energy in bins of 0.005 meV, on up to eight randomly shifted k-meshes.", "BoltzTraP2 interpolated the bands from 444 k-points that symmetry leaves distinct, and misses further points near the edges by about 1 meV. The crystal's lattice planes lie up to 8.9 Å apart, so each k-point near a band edge was put on a line of 12 across the zone, at right angles to those planes. As a check, the sums were repeated with lines of half as many, and with a Fourier series that is smoother from one line to the next, each time with other random shifts. That changes the given tables of Seebeck coefficients and conductivities by 1% or less, with a coefficient's size taken as at least 86 μV/K and at most 500.", "A null Seebeck coefficient at one doping is where the Fermi level would lie over 0.5 eV beyond the gap, which wasn't calculated.", "The remaining notes are on the crystal's structure and ground state.", "The ground state's band edges weren't searched for again with spin–orbit coupling, so its gap with that may be too wide."]}, "run_times": {"this_property": ["Our DFT code, r²SCAN single point with band energies, 4 runs (8 atoms, 72 k-points): from 8 s (bands at 12 k-points) to 26 s (bands at 156 k-points) on 4 vCPUs (Intel Xeon), summing to 58 s.", "Gaussian-process model of a hybrid's correction to the bands, 3 runs: 1 to 2 s each on 4 vCPUs (AMD EPYC), summing to 4 s.", "Our DFT code, HSE06 single point with band energies, 2 runs (8 atoms, 75 k-points, light settings): 70 s (bands at 20 k-points) and 1.9 min (bands at 28 k-points) on 16 vCPUs.", "Our DFT code, r²SCAN single point with band energies, 2 runs (8 atoms, 72 k-points, bands at 129 k-points): 33 to 48 s each on 16 vCPUs (Intel Xeon).", "BoltzTraP2, band interpolation and Boltzmann transport, 3 runs (8 atoms, 5 bands): from 15 s (444 irreducible k-points) to 18 s (306 irreducible k-points) on 4 vCPUs (AMD EPYC), summing to 49 s.", "BoltzTraP2, band interpolation and search for valleys (8 atoms, 5 bands, 192 irreducible k-points): 4 s on 4 vCPUs (AMD EPYC).", "Together these used 78 vCPU-minutes."]}}